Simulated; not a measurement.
{"formula": "C8H18Cl2N2O2Zn", "space_group": "P-1", "property": "band gap", "method": {"name": "HSE06, without phonons or spin–orbit coupling, but for the values that name the coupling", "program": "dft", "known_error": "In our tests on crystals of molecules or rare-gas atoms, HSE06's gap was 2 to 4.6 eV narrower than our G₀W₀'s and 3.8 narrower than one measured band gap, though 0.3 above one edge of absorption."}, "structure": {"cell": {"a": 8.217, "b": 8.155, "c": 9.388, "alpha": 90.32, "beta": 103.83, "gamma": 100.72}, "sites": [["N", "2i", 0.1449, 0.3503, 0.1562], ["N", "2i", 0.1967, 0.8145, 0.7018], ["H", "2i", -0.0104, 0.7984, 0.5175], ["H", "2i", 0.1028, 0.1457, 0.0064], ["H", "2i", 0.0952, 0.0318, 0.7085], ["H", "2i", 0.1068, 0.6351, 0.5249], ["H", "2i", 0.1669, 0.4317, 0.077], ["H", "2i", 0.1581, 0.0993, 0.1953], ["H", "2i", 0.1659, 0.8396, 0.3338], ["H", "2i", 0.237, 0.5449, 0.3188], ["H", "2i", 0.238, 0.3389, 0.3832], ["H", "2i", 0.2871, 0.0298, 0.8438], ["H", "2i", 0.3163, 0.7845, 0.7217], ["H", "2i", 0.3327, 0.2235, 0.6432], ["H", "2i", 0.3525, 0.8336, 0.4755], ["H", "2i", 0.399, 0.2974, 0.0264], ["H", "2i", 0.4042, 0.0921, 0.0905], ["H", "2i", 0.4531, 0.0609, 0.6564], ["H", "2i", 0.475, 0.5246, 0.2044], ["H", "2i", 0.4633, 0.5196, 0.6075], ["Zn", "2i", 0.1055, 0.6643, 0.8476], ["C", "2i", 0.1177, 0.7694, 0.5439], ["C", "2i", 0.1854, 0.1893, 0.1143], ["C", "2i", 0.2252, 0.8671, 0.4506], ["C", "2i", 0.2209, 0.9976, 0.7289], ["C", "2i", 0.2637, 0.4222, 0.2969], ["C", "2i", 0.3236, 0.0889, 0.629], ["C", "2i", 0.3716, 0.2121, 0.1116], ["C", "2i", 0.4473, 0.4366, 0.2874], ["O", "2i", 0.244, 0.0426, 0.4782], ["O", "2i", 0.4784, 0.2773, 0.2513], ["Cl", "2i", 0.1427, 0.41, 0.7862], ["Cl", "2i", 0.265, 0.7652, 0.0698]], "relaxed_in": "r²SCAN+rVV10", "starting_structure": "a measured one from the Crystallography Open Database"}, "values": {"band_gap_eV": 6.52, "gap_type": "direct", "valence_top_at": "Γ", "conduction_bottom_at": "Γ", "least_direct_gap_eV": 6.52, "band_gap_with_spin_orbit_eV": 6.52}, "ground_state": {"method": "r²SCAN+rVV10", "program": "dft", "energy_above_hull_meV_per_atom": 162, "band_gap_eV": 5.37, "magnetic_order": "none"}, "notes_on_the_results": {"notes": ["Spin–orbit coupling doesn't change the gap in r²SCAN on this structure, and so is taken not to change HSE06's.", "The remaining notes are on the crystal's structure and ground state.", "Its volume ends 5% smaller than in the measured structure from which it began. The calculation leaves out thermal and zero-point expansion."]}, "run_times": {"this_property": ["HSE06 single point with band energies (66 atoms, 12 k-points, bands at 6 k-points): 24 s on 32 vCPUs (Intel Xeon).", "r²SCAN single point, 2 runs (66 atoms): 10 s (18 k-points) and 37 s (72 k-points) on 16 vCPUs.", "r²SCAN single point with band energies, 2 runs (66 atoms, 18 k-points): 9 s (bands at 7 k-points) and 20 s (bands at 96 k-points) on 16 vCPUs (AMD EPYC).", "r²SCAN+SOC single point with band energies (66 atoms, 18 k-points, with a search for the band edges over many further k-points): 31 s on 16 vCPUs (AMD EPYC).", "Together these used 41 vCPU-minutes.", "Of these, the runs added for a study of the band edges with spin–orbit coupling (methods run: r²SCAN, r²SCAN+SOC) used 29 vCPU-minutes.", "A calculation may also rest on runs that weren't added for it."]}}